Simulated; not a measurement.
{"formula": "BaIn(BF4)F2", "space_group": "P1", "property": "Pockels effect", "method": {"name": "r²SCAN perturbation theory for χ⁽²⁾, the Raman tensors, the Born charges and the vibrations at Γ, in a clamped cell at 0 K and at low optical frequency", "program": "The DFT code, with our own scripts for combining those by Veithen, Gonze and Ghosez's formula", "known_error": "In our tests on ten bulk crystals with gaps over 1.5 eV in r²SCAN, a main entry was typically 16% from the measured one and 0.6 to 1.3 times it, but three or four times off against films of AlN and GaN, and other entries were rougher."}, "notes": ["r is in Voigt's notation, with x along a, y along b and z normal to both. Symmetry gives the entries that aren't listed, and all change sign in the inverted crystal.", "Each largest value is over all polarisations of the light and directions of the field. The field's sense, which isn't given, is the one that makes r positive, and its parts' signs follow that.", "A field E changes the refractive index n by −n³rE/2.", "The electrons' and the ions' parts are given for the six largest entries only.", "The remaining notes are on the crystal's structure and ground state.", "The gap of a halide in r²SCAN is typically 25 to 35% too narrow, by our tests."], "caution": "The crystal's structure or ground state is in some doubt; see the notes after the results.", "values": {"largest_r_pm_per_V": 5.86, "largest_n3r_pm_per_V": 24.0, "largest_n3r_over_the_permittivity_along_the_field_pm_per_V": 3.14, "of_the_largest_r": {"light_polarised": "at θ = 3° from z and φ = −157° from x", "field": "at θ = 22° from z and φ = 134° from x", "electrons_part_pm_per_V": 2.49, "ions_part_pm_per_V": 3.37, "clamped_permittivity_along_the_field": 7.62, "vibrations_that_give_most": [{"frequency_cm-1": 86, "part_pm_per_V": 1.06, "kinetic_energy": "68% on F, 15% on Ba and 12% on In"}, {"frequency_cm-1": 287, "part_pm_per_V": 0.9, "kinetic_energy": "92% on F"}, {"frequency_cm-1": 122, "part_pm_per_V": 0.84, "kinetic_energy": "65% on F and 30% on Ba"}]}, "r_pm_per_V": {"r33": -5.43, "r21": -1.92, "r31": 1.55, "r32": -1.51, "r22": 1.25, "r12": 1.04, "r42": 0.98, "r62": -0.9, "r11": -0.89, "r13": -0.64, "r61": 0.51, "r23": -0.38, "r53": 0.34, "r51": 0.31, "r52": 0.22, "r41": 0.16, "r63": 0.16, "r43": -0.1}, "electrons_parts_pm_per_V": {"r33": -2.44, "r21": -0.08, "r31": 0.48, "r32": -0.27, "r22": -0.08, "r12": -0.09}, "ions_parts_pm_per_V": {"r33": -2.99, "r21": -1.84, "r31": 1.07, "r32": -1.24, "r22": 1.33, "r12": 1.13}, "refractive_indices_for_light_polarised": {"at θ = 52° from z and φ = −67° from x": 1.59, "at θ = 50° from z and φ = 64° from x": 1.597, "at θ = 63° from z and φ = 179° from x": 1.615}}, "structure": {"cell": {"a": 4.511, "b": 4.8, "c": 7.401, "alpha": 70.74, "beta": 73.52, "gamma": 90.17}, "sites": [["Ba", "1a", 0, 0, 0], ["In", "1a", 0.63, 0.7345, 0.6176], ["B", "1a", 0.2752, 0.3627, 0.2911], ["F", "1a", 0.1318, 0.5813, 0.8339], ["F", "1a", 0.2669, 0.202, 0.4864], ["F", "1a", 0.3943, 0.6591, 0.2364], ["F", "1a", 0.4608, 0.2396, 0.1544], ["F", "1a", 0.589, 1.0221, 0.8134], ["F", "1a", 0.9752, 0.361, 0.2693]], "relaxed_in": "r²SCAN", "starting_structure": "a calculated one from the Alexandria database"}, "ground_state": {"method": "r²SCAN", "program": "dft", "energy_above_hull_meV_per_atom": 52, "magnetic_order": "none"}, "notes_on_the_results": {"notes": ["The electrons' response keeps r²SCAN's own gap, which is about 4.1 eV on its k-mesh, though a mesh can miss the band edges. The cell is clamped, as above its acoustic resonances, so the part that a piezoelectric strain adds is left out.", "The product n³r is largest for about the same light and field as r.", "The ratio of n³r to the clamped permittivity along the field is largest for about the same light and field as r.", "The remaining notes are on the crystal's structure and ground state.", "The crystal's relaxation moved far from the starting structure."]}, "run_times": {"this_property": ["r²SCAN DFPT Raman tensors and χ⁽²⁾ with their ground state (9 atoms, 48 k-points, further k-points of its own for the field's response): 34 s on 16 vCPUs (AMD EPYC).", "r²SCAN DFPT Γ-point phonons, permittivity and Born charges with their ground state (9 atoms, 72 k-points, further k-points of its own for the field's response): 46 s on 16 vCPUs (Intel Xeon).", "Together these used 21 vCPU-minutes."]}}